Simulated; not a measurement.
{"title": "Diffusion of Cd through NbC, by C vacancies", "series": ["Cd in conducting carbides, on a non-metal's site", "Guests in NbC, on the C site"], "method": "Plane-wave PAW DFT in our DFT code, in a neutral periodic cell of the ideal crystal, of fixed size, at 0 K, with no zero-point energy or spin–orbit coupling. The learned potential PET-OMat-S 1.0 proposed starting structures, and gives none of the values. r²SCAN relaxed them with quicker settings: a 2×2×2 k-mesh, a smearing of 0.2 eV, coarser grids, larger cores for a host's late metals, and plane waves that fade out around 390 eV. r²SCAN's energies are single points at those structures, on a 5×5×5 mesh (interpolated from a coarser one) with that cutoff at 390 eV and a search for lower electronic and magnetic states, and are extrapolated from a smearing of 0.1 eV to none. PBEsol, RPBE and optB86b-vdW gave single points on the coarse mesh, with spin only where r²SCAN has moments and with those structures stretched to each one's own lattice, and take r²SCAN's correction for the mesh.", "search": "The potential found 9 forms and tried 78 paths between them. r²SCAN then made 9 relaxations, screened the saddles that could matter by single points, and made 2 climbing-image elastic bands, from bent starts. No saddle's vibrations were calculated. The search allows one vacancy, within 5.8 Å of the guest, and at most one host atom on a wrong site, so it leaves out clusters of vacancies. This is diffusion through the perfect lattice, while in a real film grain boundaries are often much faster.", "definitions": "The migration barrier is the highest saddle of the lowest path found on which the guest can travel without end, over the defect's lowest form. The pair has to travel as a whole, so the vacancy must also get round the guest, or leave it and come back. A binding energy is positive where the two attract. The activation energies are the highest saddle over the lone guest on its site, with and without the cost of making the vacancy, and hold at low temperature while few guests are paired. But where a vacancy costs less than the binding energy, most guests on these sites are paired in equilibrium, so the one with equilibrium vacancies counts from the pair, and equals the migration barrier. Clusters aren't allowed for. A guest that prefers another sort of site has to pay that difference too. A removed host atom goes to a reservoir at either of two limits. Each is where the host meets that pure element (body-centred cubic Nb; diamond) or, if that comes first, where the other element's vacancies cost nothing. Each method has its own limits, which are named as in r²SCAN. These are outer bounds, which ignore antisites, the host's other compounds and any that the guest would form. A relaxation volume is by how much the defect would swell a free crystal, and directions are on the conventional cell's three axes.", "known_errors": "Against measurements, the main method's activation energies with equilibrium vacancies, taken at a pure element's chemical potential or midway between the two and not at these records' narrower limits, were 51% off on average (2.25 eV, and at worst 101% too high, for Mo in MoSi₂) for 10 cases in TiC, ZrC, NbC, NiAl, MoSi₂, TiSi₂, CoSi₂ and TiN, and 9 were too high. That misses our mark for the values. The other functionals erred alike. The cell's size and the search's limits explain a part. The rest, which wasn't tested, is probably that real samples are off stoichiometry, and diffuse by clusters of defects or along boundaries. So diffusion in a real film may be many decades faster. The barrier wasn't checked apart from the other terms. In tests, a final mesh 1.6 times as dense moved 9 barriers by 0.01 eV on average (0.4% of their size, and 0.03 eV at most), and 21 vacancies' formation energies by 0.03 eV on average (1.4% of their size, and 0.13 eV at most). Cells of twice the size moved 14 barriers by 0.09 eV on average (3.0% of their size, and 0.39 eV at most), and 12 vacancies' formation energies by 0.07 eV on average (2.3% of their size, and 0.29 eV at most). VASP in our DFT code's place moved 7 barriers by 0.01 eV on average (0.3% of their size, and 0.02 eV at most), and 4 vacancies' formation energies by 0.01 eV on average (0.3% of their size, and 0.02 eV at most). The search can miss a lower path or form. Of 53 routes that a test searched again, twice as hard and with other potentials, 4 ended with a saddle or a resting form over 0.1 eV lower, and 2 with one that much higher, by up to 23% of the barrier. Binding energies are less sure in proportion. The denser mesh moved 7 of them by 0.03 eV on average (9% of their size, and 0.06 eV at most), and the larger cells moved 10 by 0.04 eV (10%, and 0.14 eV at most).", "host": {"name": "NbC", "structure": "rock salt", "space_group": "Fm-3m (225)", "r²SCAN lattice constants, Å": [4.482, 4.482, 4.482], "r²SCAN bulk modulus, GPa": 311, "supercell": "128 sites, at least 12.68 Å from their images", "formation energy, eV per atom": {"r²SCAN": -0.69, "PBEsol": -0.63, "RPBE": -0.61, "optB86b-vdW": -0.65}, "r²SCAN mean Bader charges, e": {"Nb": 1.85, "C": -1.85}}, "values": {"migration barrier, eV": {"r²SCAN": 2.96, "PBEsol": 3.0, "RPBE": 2.78, "optB86b-vdW": 2.98}, "binding energy of the lowest pair, eV": {"r²SCAN": -0.01, "PBEsol": 0.0, "RPBE": 0.01, "optB86b-vdW": 0.0}, "activation energy at a fixed concentration of vacancies, eV": {"r²SCAN": 2.97, "PBEsol": 3.0, "RPBE": 2.77, "optB86b-vdW": 2.98}, "r²SCAN binding energy of a pair 5.49 Å apart, eV": -0.01, "the path's highest hop that moves the guest": {"in which": "the guest moves 3.0 Å", "its top over the lowest pair, eV": {"r²SCAN": 2.64, "PBEsol": 2.83, "RPBE": 2.6, "optB86b-vdW": 2.8}}, "directions": "That barrier is for travel in all three dimensions."}, "rates": {"about": "Each is log₁₀ of a rate in s⁻¹, as ν exp(−E/kT) with that functional's energy. ν is 10 THz, the frequency in a sine-shaped well of the limiting hop's r²SCAN height, length and mass. That leaves out the entropy and the number of equivalent hops, which can add two or more decades, and an error of 0.1 eV is 0.75 decades at 400 °C.", "one pair's passages over the highest saddle": {"100 °C": {"r²SCAN": -26.9, "PBEsol": -27.4, "RPBE": -24.5, "optB86b-vdW": -27.3}, "400 °C": {"r²SCAN": -9.1, "PBEsol": -9.4, "RPBE": -7.8, "optB86b-vdW": -9.3}, "800 °C": {"r²SCAN": -0.9, "PBEsol": -1.1, "RPBE": -0.0, "optB86b-vdW": -1.0}}}, "the lowest form, in r²SCAN": {"form": "The guest is on a site of C, 0.01 Å from its centre. Empty site: C (5.5 Å from the guest).", "guest's nearest atoms' distances, Å": {"Nb": [2.53, 2.53, 2.53, 2.53, 2.54, 2.54], "C": [3.16, 3.16, 3.16, 3.18, 3.18, 3.18, 3.18, 3.18, 3.18, 3.18, 3.19, 3.19]}, "guest's Bader charge, e": -0.43, "guest's Bader volume, Å³": 16.4, "guest's moment, μB": 0.0, "relaxation volume, Å³": 15.6, "atoms around the guest (x y z from it, Å)": "Nb -2.53 0.01 -0.01; Nb 0.01 -2.53 -0.01; Nb 0.04 0.04 2.53; Nb 0.02 0.02 -2.53; Nb 0.00 2.54 0.00; Nb 2.54 0.00 0.00; C -2.23 0.01 2.24; C 0.01 -2.23 2.24; C -2.24 -2.24 -0.01; C 0.00 -2.24 -2.25; C -2.24 0.00 -2.25; C -2.24 2.26 -0.01; C 2.26 -2.24 -0.01; C 2.25 2.25 0.00; C 0.02 2.26 2.25; C 2.26 0.02 2.25; C 0.01 2.26 -2.25; C 2.26 0.00 -2.25"}, "the highest saddle, in r²SCAN": {"on a hop in which": "an atom of C moves 3.15 Å", "that atom's nearest atoms' distances, Å": {"Nb": [2.02, 2.03, 2.16, 2.51], "Cd": [2.15], "C": [2.41]}, "guest's nearest atoms' distances, Å": {"C": [2.15], "Nb": [2.5, 2.51, 2.52, 2.54, 2.56, 2.56]}, "guest's Bader charge, e": -0.28, "guest's Bader volume, Å³": 15.4, "guest's moment, μB": 0.0, "relaxation volume, Å³": 20.6, "atoms around the guest (x y z from it, Å)": "C 1.30 0.89 1.47; Nb -2.50 0.04 -0.01; Nb 0.05 -2.51 -0.01; Nb 0.05 0.04 -2.52; Nb 0.12 2.53 -0.03; Nb 2.56 0.05 -0.06; Nb -0.11 -0.09 2.56; C -2.21 -2.22 -0.01; C -2.20 0.04 -2.24; C -2.17 2.27 0.03; C 0.04 -2.21 -2.24; C 0.03 -2.20 2.26; C 2.28 -2.18 0.01; C -2.23 0.03 2.26; C 0.06 2.29 -2.21; C 2.30 0.04 -2.23; C 2.38 2.38 -0.09"}, "path": {"about": "Energies here are r²SCAN's with the quicker settings, over form A, which is the lowest with the final ones. These hops can be repeated without end, and each round advances the guest by 1.58 Å along [1 0 1] on average.", "forms": {"A": {"energy, eV": 0.0, "form": "The guest is on a site of C, 0.01 Å from its centre. Empty site: C (5.5 Å from the guest)."}, "B": {"energy, eV": 0.35, "form": "The guest is on a site of C, 0.08 Å from its centre. Empty site: C (3.1 Å from the guest)."}}, "hops": [{"from": "B", "to": "B", "in which": "an atom of C moves 3.15 Å", "top, eV": 2.96}, {"from": "B", "to": "B", "in which": "the guest moves 3.0 Å", "top, eV": 2.63}]}, "notes_on_the_results": {"doubts": ["In PBEsol and RPBE, unlike r²SCAN, this ideal crystal would gain by forming vacancies or its elements at any chemical potentials, so they have no values at the limits. In PBEsol that may come only from a slight distortion of the perfect supercell."]}, "run_times": ["r²SCAN relaxation of the perfect supercell, in our DFT code (128 atoms): 99 s on 16 vCPUs (AMD EPYC).", "r²SCAN single points at the full cutoff, on the fine mesh with a search for lower electronic states, and on the coarse mesh, in our DFT code, 2 runs (127 to 128 atoms): 658 to 703 s each on 16 vCPUs (AMD EPYC).", "single points in PBEsol, RPBE, optB86b-vdW, in our DFT code, 2 runs (127 to 128 atoms): 95 to 96 s each on 8 vCPUs (AMD EPYC).", "relaxations of a reference crystal or molecule in each functional, in our DFT code, 8 runs (1 to 8 atoms): 4 to 20 s each on 8 vCPUs (AMD EPYC, AMD EPYC 9755, Intel Xeon 6975P-C).", "a search for forms and paths with the learned potential PET-OMat-S 1.0, which only proposes structures (127 atoms): 889 s on 8 vCPUs (Intel Xeon).", "a stretch of the search for the lowest path, which is many r²SCAN relaxations and elastic bands, in our DFT code (127 atoms): 60 s on one H100.", "r²SCAN single points at the full cutoff, on the fine mesh with a search for lower electronic states, and on the coarse mesh, in our DFT code, 4 runs (127 to 128 atoms): 27 to 39 s each on one H100.", "single points in PBEsol, RPBE, optB86b-vdW, in our DFT code, 2 runs (127 to 128 atoms): 10 to 24 s each on one H100.", "a search for single sites' forms with the learned potential PET-OMat-S 1.0, which only proposes structures, 2 runs (127 to 128 atoms): 82 to 370 s each on 4 vCPUs (AMD EPYC).", "r²SCAN relaxations of one site, in our DFT code, 2 runs (127 to 128 atoms): 92 to 115 s each on 8 vCPUs (AMD EPYC, AMD EPYC 9755)."]}